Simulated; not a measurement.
{"formula": "V5Si3", "space_group": "P6_3/mcm", "property": "a calculation that gave no result", "of": {"calculation": "the phonons' Boltzmann equation", "settings": {"functional": "r2SCAN", "temperature": 300, "grain": 100}}, "method": {"name": "the phonons' Boltzmann equation, for the crystal as relaxed in r²SCAN", "program": "dft"}, "notes": ["Those differ slightly, which adds to the error of any difference between the runs, and can by itself fail a check.", "The remaining notes are on the crystal's structure and ground state.", "A real form can lie above another if it is made at high pressure or temperature. DFT can also misrank two forms, as r²SCAN puts rutile above anatase, and hcp Co above bcc.", "r²SCAN can give a metal moments that are too large, or that the real one lacks, and can choose the wrong order."], "caution": "The crystal's structure or ground state is in some doubt; see the notes after the results.", "structure": {"cell": {"a": 7.106, "c": 4.802}, "sites": [["V", "4d", "1/3", "2/3", 0], ["V", "6g", 0.2463, 0, 0.25], ["Si", "6g", 0.6047, 0, 0.25]], "relaxed_in": "r²SCAN", "starting_structure": "a calculated one from the Materials Project"}, "ground_state": {"method": "r²SCAN", "program": "dft", "energy_above_hull_meV_per_atom": 45, "magnetic_order": "ferrimagnetic", "kind_of_order_is_decided_in_this_method": false}, "notes_on_the_results": {"notes": ["The conductivity isn't settled, since in 2 of the first 2 pairs of displaced supercells the electrons settled with other magnetic moments than the crystal's at rest. The supercells have other k-points and another smearing than the ground state, which can change a metal's moments too.", "The remaining notes are on the crystal's structure and ground state.", "The crystal lies 45 meV per atom above another structure of this formula, a measured one (COD 1539602) in space group I4/mcm.", "The magnetic order is undecided, since the lowest states are too close to rank with confidence."]}, "run_times": {"this_calculation": ["Drawing of randomly displaced supercells: 1 s on 4 vCPUs (AMD EPYC).", "r²SCAN single point, 3 runs (spin-polarised): from 59 s (48 atoms, 3×3×3 k-mesh) to 3.6 min (80 atoms, 16 k-points) on 16 vCPUs, summing to 6.9 min.", "r²SCAN single point (48 atoms, 3×3×3 k-mesh, spin-polarised): 29 min on 16 vCPUs (AMD EPYC).", "Together these used 9.5 vCPU-hours."]}}